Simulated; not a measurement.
{"formula": "CoIr7", "space_group": "Fm-3m", "property": "plasma frequency and Fermi velocity", "method": {"name": "r²SCAN", "program": "The DFT code and BoltzTraP2 26.3.1", "known_error": "In our tests on 28 metals, its plasma frequencies missed the measured ones by 13% in the median and were mostly too high, most of all in the magnets Fe and FeSn, at 1.7 and 2.6 times the measured."}, "notes": ["BoltzTraP2 interpolated the bands from 1059 irreducible k-points. The sums over the Fermi surface are at 300 K, without spin–orbit coupling. The plasma frequency is Drude's, unscreened. All electrons are taken to have one mean free path λ, which isn't calculated. Correlations that make electrons heavier are left out.", "These are the figures of the magnetic order that is given, and can change much with that order.", "The remaining notes are on the crystal's structure and ground state.", "r²SCAN puts the magnetic metals Cr, Fe and Co too low in energy beside many of their compounds, so one that has been made can seem unstable, most of all where that element is among its competing phases.", "r²SCAN can give a metal moments that are too large, or that the real one lacks, and can choose the wrong order."], "caution": "The crystal's structure or ground state is in some doubt; see the notes after the results.", "values": {"plasma_frequency_eV": 8.25, "rms_fermi_velocity_1e5_m_per_s": 6.81, "resistivity_times_mean_free_path_1e-16_ohm_m2": 5.32, "spin_polarisation_of_current_percent": 1}, "structure": {"cell": {"a": 7.643}, "sites": [["Co", "4a", 0, 0, 0], ["Ir", "4b", 0.5, 0.5, 0.5], ["Ir", "24d", 0, 0.25, 0.25]], "relaxed_in": "r²SCAN", "starting_structure": "a calculated one from the Alexandria database"}, "ground_state": {"method": "r²SCAN", "program": "dft", "energy_above_hull_meV_per_atom": 1, "magnetic_order": "ferromagnetic", "kind_of_order_is_decided_in_this_method": false}, "notes_on_the_results": {"notes": ["The mean plasma frequency is 5.86 eV for the majority spin and 5.81 eV for the minority spin, which add in squares. In these sums the two spins have 0.35 and 0.44 states per eV and atom, with root-mean-square velocities of 7.26 and 6.43 × 10⁵ m/s. With one relaxation time, the current's spin polarisation is 1%, in favour of the majority spin.", "The remaining notes are on the crystal's structure and ground state.", "The magnetic order is undecided, since the lowest states are too close to rank with confidence."]}, "run_times": {"this_property": ["r²SCAN single point with band energies, 2 runs (8 atoms, 9×9×9 k-mesh, spin-polarised): 21 s (bands at 35 k-points) and 22 s (bands at 72 k-points) on 4 vCPUs (AMD EPYC).", "r²SCAN single point with band energies, 8 runs (8 atoms, 9×9×9 k-mesh, spin-polarised): from 9 s (bands at 165 k-points) to 19 s (bands at 320 k-points) on 16 vCPUs (AMD EPYC), summing to 2.1 min.", "BoltzTraP2, band interpolation and Boltzmann transport, 5 runs (8 atoms, 28 bands): from 35 s (165 irreducible k-points) to 63 s (1,059 irreducible k-points) on 4 vCPUs, summing to 4.1 min.", "Together these used 53 vCPU-minutes."]}}